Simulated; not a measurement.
{"series": "Knocking O, kicked with any ligands of its own, off hydroxylated monoclinic HfO₂(-111), with 2.3 terminal OH and 2.3 bridging OH per nm², along the normal, after a modification (added HF)", "what_changes": "the coverage, and with it the site", "about": "These values are gathered from the members' own records, and the series may have further members that aren't given here. A pair of members is compared in the methods that have both. The methods disagree on it if two put it in opposite orders, each by more than any stated margin, and it's otherwise too close to tell if one is within that margin. Signs are counted likewise. A percentage is null where the mean size is within the margin. Agreement between methods doesn't show that they're right.", "quantities": [{"quantity": "the least kick that takes it off, in eV", "methods_and_checks": ["Molecular dynamics in r²SCAN in VASP, on few k-points, with each threshold found to within 3%. Where surfaces are compared, each has one site, chosen for its few bonds to the host, and beside a foreign atom if any is. It needn't be the easiest site. A group's atoms all get the same velocity, and the threshold for a recoil of just one of them could be quite different. A sample was searched again in other functionals. Three thresholds in r²SCAN were checked against electron-beam damage. A threshold's largest part is the energy to free an atom, which was checked by 24 elements' cohesive energies, without zero-point or spin–orbit terms. In r²SCAN those are a mean of 0.36 eV (6%) off, and the differences between elements 0.51 eV (25%), of which 94% have the right sign. The three thresholds meet the marks that were set beforehand, and those differences miss theirs, of 20%. Neither check has a surface of this sort, so it's unchecked."], "members": [{"member": "none: OH from atom 120, with 1 bond to Hf", "note": "Its own record lists doubts.", "r²SCAN": 6.44}, {"member": "8 in the cell, or 6.1 per nm²: H₂O from atom 63, with 0 bonds to the rest", "note": "Its own record lists doubts.", "r²SCAN": 0.861}]}, {"quantity": "the frozen removal energy, in eV", "methods_and_checks": ["In VASP, on few k-points. The energy to take the kicked atoms far away with every atom frozen, theirs and the slab's, as single points on the r²SCAN structure. The slab and the free atoms are each neutral, and each the lowest that a few starting spins led to. The other methods start from r²SCAN's electronic states, and only rVV10 has long-range dispersion. Nothing relaxes, so it's more than a desorption energy. It can't be measured."], "members": [{"member": "none: OH from atom 120, with 1 bond to Hf", "note": "Its own record lists doubts.", "r²SCAN": 5.96, "r²SCAN+rVV10": 6.04, "PBEsol": 6.25, "RPBE": 5.52, "HSE06": 5.86}, {"member": "8 in the cell, or 6.1 per nm²: H₂O from atom 63, with 0 bonds to the rest", "note": "Its own record lists doubts.", "r²SCAN": 0.91, "r²SCAN+rVV10": 1.01, "PBEsol": 0.96, "RPBE": 0.57, "HSE06": 0.83}], "agreement": {"margin": 0.1, "all methods": {"on_each_member's_sign": {"agree": 2, "disagree": 0}, "on_each_pair's_order": {"agree": 1, "disagree": 0}}, "r²SCAN+rVV10 against r²SCAN": {"on_each_member's_sign": {"agree": 2, "disagree": 0}, "on_each_pair's_order": {"agree": 1, "disagree": 0}, "mean_difference": 0.09, "mean_absolute_difference_as_percent_of_the_mean_size": 2.6, "mean_absolute_difference_in_changes_between_members_as_percent_of_their_mean_size": 0.4}, "PBEsol against r²SCAN": {"on_each_member's_sign": {"agree": 2, "disagree": 0}, "on_each_pair's_order": {"agree": 1, "disagree": 0}, "mean_difference": 0.17, "mean_absolute_difference_as_percent_of_the_mean_size": 4.9, "mean_absolute_difference_in_changes_between_members_as_percent_of_their_mean_size": 4.8}, "RPBE against r²SCAN": {"on_each_member's_sign": {"agree": 2, "disagree": 0}, "on_each_pair's_order": {"agree": 1, "disagree": 0}, "mean_difference": -0.39, "mean_absolute_difference_as_percent_of_the_mean_size": 11.4, "mean_absolute_difference_in_changes_between_members_as_percent_of_their_mean_size": 2.0}, "HSE06 against r²SCAN": {"on_each_member's_sign": {"agree": 2, "disagree": 0}, "on_each_pair's_order": {"agree": 1, "disagree": 0}, "mean_difference": -0.09, "mean_absolute_difference_as_percent_of_the_mean_size": 2.6, "mean_absolute_difference_in_changes_between_members_as_percent_of_their_mean_size": 0.4}}}]}